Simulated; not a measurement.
{"formula": "Ba2AgGa4Ge3", "space_group": "P-4m2", "property": "relaxed structure and formation energy", "method": {"name": "r²SCAN", "program": "dft", "known_error": "On alloys and other crystals with few anions or none in our tests, it missed measured formation enthalpies by 0.05 eV per atom and volumes by 1.5% on average. Its competing phases and elements may have used any of our builds. Put on one zero, their energies agreed within 0.13 meV per atom in nine of ten, but about one magnetic run in fifty ended in another state."}, "notes": ["A learned potential took the relaxation's first steps, and DFT finished it. No distortion of lower symmetry was looked for, except any that an order of spins or orbitals brings, so the crystal may be unstable against one.", "The hull is built from a list of measured and predicted phases of these elements, in the same method. Most of those were relaxed by a learned potential and then loosely by DFT, which in a few left the potential's cell as it was.", "In our tests the cohesive energies of 22 transition metals missed by 0.4 eV per atom on average, and a compound carries its elements' errors in proportion.", "The states at the Fermi level are averaged over about 0.1 eV.", "A label such as Ga1 counts that element's sites, in the structure's order.", "The formation energy is relative to bcc Ba, fcc Ag, α-Ga and diamond Ge.", "Our list of phases has no other structure of this formula, so none was compared."], "structure": {"cell": {"a": 4.69, "c": 10.447}, "sites": [["Ba", "2g", 0, 0.5, 0.2504], ["Ag", "1a", 0, 0, 0], ["Ga", "1c", 0.5, 0.5, 0.5], ["Ga", "1d", 0, 0, 0.5], ["Ga", "2g", 0, 0.5, 0.8748], ["Ge", "1b", 0.5, 0.5, 0], ["Ge", "2g", 0, 0.5, 0.6235]], "relaxed_in": "r²SCAN", "before_relaxation": {"source": "a calculated one from the Alexandria database", "space_group": "P-4m2", "cell": {"a": 4.745, "c": 10.555}, "sites": [["Ba", "2g", 0, 0.5, 0.2511], ["Ag", "1a", 0, 0, 0], ["Ga", "1c", 0.5, 0.5, 0.5], ["Ga", "1d", 0, 0, 0.5], ["Ga", "2g", 0, 0.5, 0.8755], ["Ge", "1b", 0.5, 0.5, 0], ["Ge", "2g", 0, 0.5, 0.624]]}}, "values": {"formation_energy_eV_per_atom": -0.394, "energy_above_hull_meV_per_atom": 76, "cohesive_energy_eV_per_atom": 3.39, "band_gap_eV": 0.0, "states_at_fermi_level_per_eV_per_atom": 0.37, "unenhanced_sommerfeld_coefficient_mJ_per_K2_per_mol_of_atoms": 0.87, "density_g_per_cm3": 6.35, "volume_Å3_per_atom": 22.98, "magnetic_order": "none", "dimensions_of_bonding": 3, "is_polar": false, "nearest_neighbours_Å": {"Ga–Ge": 2.62, "Ag–Ga": 2.69, "Ba–Ga": 3.51}, "neighbours": {"Ba": "8 Ga (4 at 3.51 and 4 at 3.57 Å), 2 Ag at 3.51 Å and 6 Ge (2 at 3.51 and 4 at 3.57 Å) [1 more Ge at 3.90 Å]", "Ag": "4 Ga at 2.69 Å, 4 Ge at 3.32 Å and 4 Ba at 3.51 Å", "Ga1 and Ga2": "4 Ge at 2.68 Å, 4 Ga at 3.32 Å and 4 Ba at 3.51 Å", "Ga3": "3 Ge (1 at 2.62 and 2 at 2.69 Å), 2 Ag at 2.69 Å and 4 Ba at 3.57 Å", "Ge1": "4 Ga at 2.69 Å, 4 Ag at 3.32 Å and 4 Ba at 3.51 Å", "Ge2": "5 Ga (1 at 2.62 and 4 at 2.68 Å) and 4 Ba at 3.57 Å [1 more Ba at 3.90 Å]"}, "lowest_mixture_of_other_formulas": [{"formula": "BaGa2Ge2", "space_group": "Pnma", "share_of_atoms": 0.6, "formation_energy_eV_per_atom": -0.49, "structure_is_by_analogy": true}, {"formula": "BaGa4", "space_group": "I4/mmm", "share_of_atoms": 0.2, "formation_energy_eV_per_atom": -0.509, "structure_is_from": "the Materials Project"}, {"formula": "Ba2AgGe3", "space_group": "Fddd", "share_of_atoms": 0.12, "formation_energy_eV_per_atom": -0.621, "structure_is_by_analogy": true}, {"formula": "Ag", "share_of_atoms": 0.08}], "energy_above_that_mixture_meV_per_atom": 76}, "notes_on_the_results": {"notes": ["No moments survive from a start with parallel spins."]}, "run_times": {"relaxation_and_ground_state": ["The learned potential PET-MAD, first guess at the structure, which DFT may not use (10 atoms): 12 s on 4 vCPUs (AMD EPYC).", "r²SCAN single point, 4 runs (10 atoms): from 11 s (144 k-points, light settings) to 20 s (384 k-points) on 4 vCPUs (AMD EPYC), summing to 67 s.", "r²SCAN relaxation (10 atoms, 192 k-points, 5 steps): 9 s on 16 vCPUs (AMD EPYC).", "r²SCAN single point with band energies (10 atoms, 196 k-points, bands at 121 k-points): 13 s on 16 vCPUs (AMD EPYC).", "Together these used 11 vCPU-minutes."]}}